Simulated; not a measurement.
{"formula": "LaSn2", "space_group": "Cmmm", "property": "phonon-limited electrical resistivity", "method": {"name": "Harmonic phonons and their coupling to the electrons by linear response in PBEsol, with spin–orbit coupling, and then the Boltzmann equation, whose result our own script scales to the converged plasma energy", "program": "dft", "known_error": "In our tests on 16 heavy metals it gave 0.6 to 1.3 times the measured resistivities, and typically 0.85 times."}, "notes": ["The mesh of phonons stands for a supercell 14 Å wide. The electrons' smearing of 0.4 eV, with which the phonons were calculated, can hide a weak charge-density wave. For the sums over the Fermi surface, the phonons and their coupling were interpolated onto a much denser mesh.", "The resistivity that is given without an axis is the inverse of the conductivity's mean over directions, the mean free path is a mean too, and the plasma energy a root mean square.", "In our tests on 19 superconductors, which were without spin–orbit coupling, λ in PBEsol missed the value inferred from experiment by a factor of 1.4 on average.", "It's in PBEsol since we don't run r²SCAN's linear response with spin–orbit coupling."], "caution": "Some of these results are doubtful; see the notes after them.", "values": {"resistivity_300K_microohm_cm": 37, "resistivity_by_axis_300K_microohm_cm": {"a": 30, "b": 44, "c": 41}, "resistivity_rise_300K_percent_per_K": 0.34, "resistivity_77K_microohm_cm": 8.0, "resistivity_of_8nm_wire_along_best_of_three_axes_300K_microohm_cm": 46, "current_weighted_mean_free_path_300K_nm": 5.0, "drude_lifetime_300K_fs": 7.7, "electronic_thermal_conductivity_by_wiedemann_franz_300K_W_per_m_K": 20, "plasma_energy_eV": 4.1, "plasma_energy_by_axis_eV": {"a": 4.6, "b": 3.8, "c": 3.9}, "root_mean_square_fermi_speed_1e6_m_per_s": 0.57, "states_of_both_spins_at_fermi_level_per_eV_per_atom": 0.55, "electron_phonon_coupling_lambda": 0.53, "transport_electron_phonon_coupling": 0.55, "phonon_energy_below_which_half_of_the_transport_coupling_lies_meV": 8.9, "phonon_energy_below_which_half_of_the_resistivity_at_77K_lies_meV": 8.3}, "structure": {"cell": {"a": 4.518, "b": 16.908, "c": 4.665}, "sites": [["La", "4i", 0, 0.3575, 0], ["Sn", "2a", 0, 0, 0], ["Sn", "2c", 0.5, 0, 0.5], ["Sn", "4j", 0, 0.1919, 0.5]], "relaxed_in": "r²SCAN", "starting_structure": "a calculated one from the Materials Project"}, "ground_state": {"method": "r²SCAN", "program": "dft", "energy_above_hull_meV_per_atom": 15, "magnetic_order": "none"}, "notes_on_the_results": {"notes": ["The values aren't for the structure given, but for the one to which it relaxes again in PBEsol without spin–orbit coupling, where its volume is 6.4% smaller, its cell's proportions change by 9% and its atoms move by up to 0.19 Å.", "The density of states is averaged over much less than 0.1 eV, and a mean over that range differs from it.", "In μΩ cm, the resistivity is 1207 times the transport coupling, λ_tr, over the square of the plasma energy in eV, times 0.99 for how fully 300 K excites the phonons, and times 0.98 for the rest: the current favours the states that scatter least, and the bands change within kT of the Fermi level. The rise with temperature and the value at 77 K are by Ziman's formula, which at 77 K lay 10 to 80% above the full Boltzmann equation in our tests.", "The wire is a square one along a, the best of three directions at right angles, whose walls scatter every electron diffusely. Wires in other directions may differ: in our two tests on cubic metals, they gave up to 7% more in NiAl, and about twice as much in ReO₃.", "The mean free path isn't scaled to the converged plasma energy, and its convergence with the mesh for the Fermi surface wasn't checked. With an eighth of the points on the mesh for the Fermi surface, the resistivity comes out 1% lower, and the wire's differs by 1%. The full mesh's density of states is within 3% of the converged one. The phonons' own mesh wasn't refined. The phonons were calculated directly at none of the wavevectors that would double the primitive cell, so an instability there could be missed.", "In PBEsol the crystal relaxed again to a b axis 7% shorter than the ground state's. So a difference from a value for the structure given may be partly the structure's."]}, "run_times": {"this_property": ["PBEsol single point, 2 runs (6 atoms): 5 s (75 k-points) and 10 s (576 k-points) on 4 vCPUs (AMD EPYC).", "PBEsol relaxation, 2 runs (6 atoms, 216 k-points): 13 s (2 steps) and 14 s (7 steps) on 4 vCPUs (AMD EPYC).", "PBEsol+SOC DFPT electron–phonon coupling with its ground state, Boltzmann resistivity and Eliashberg equations (6 atoms, 120 k-points, 15-point q-mesh, 3,240-point fine k- and q-mesh): 43 min on 60 vCPUs (Intel Xeon).", "Together these used 43 vCPU-hours."]}}